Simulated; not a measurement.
{"formula": "Ca5Ga2Bi", "space_group": "I4/mcm", "property": "Bader charges", "method": {"name": "r²SCAN, with Bader's analysis of the density", "program": "our DFT code", "known_error": "In our tests on over 100 crystals, our DFT code's and VASP's mean charges of an element differed by 0.01 e in the median, and by about 0.3 e at most, in perchlorates, where our DFT code's match a calculation with all the electrons."}, "notes": ["A Bader charge is not an oxidation state: in a salt it's usually smaller, and in an alloy it also counts how the atoms share the space.", "Our own script averages the atoms' charges, and gives any maximum of the density on a bond between two like atoms of a non-metal or metalloid to those atoms.", "The values leave out spin–orbit coupling."], "caution": "Some of these results are doubtful; see the notes after them.", "structure": {"cell": {"a": 8.106, "c": 14.635}, "sites": [["Ca", "4c", 0, 0, 0], ["Ca", "16l", 0.1749, 0.6749, 0.1356], ["Ga", "8h", 0.387, 0.887, 0], ["Bi", "4a", 0, 0, 0.25]], "relaxed_in": "r²SCAN", "starting_structure": "a calculated one from the Alexandria database"}, "values": {"mean_charges_e": null}, "ground_state": {"method": "r²SCAN", "program": "our DFT code", "energy_above_hull_meV_per_atom": 0, "magnetic_order": "ferromagnetic", "kind_of_order_is_decided_in_this_method": false}, "notes_on_the_results": {"notes": ["A run for this analysis departs from the ground state's: a moment differs by 0.45 μB. So one of the two isn't converged, or they are in different states. For that reason its figures, which follow, don't count as the crystal's values.", "Bader charges, in e, as each element's mean: Ca +1.29, Ga −2.05 and Bi −2.35.", "The atoms' regions have mean volumes, in Å³, of: Ca 17.4, Ga 44.3 and Bi 64.8.", "The remaining notes are on the crystal's structure and ground state.", "The magnetic order is undecided, since a rougher run with opposed spins, which are slight within the atomic spheres, ended near or below parallel spins and wasn't followed up. DFT often gives a metal weak moments that the real one lacks, so this one's may not be real."]}, "run_times": {"this_property": ["Our DFT code, r²SCAN single point with Bader charges, 2 runs (16 atoms, 200 k-points, spin-polarised): 56 s to 3.0 min each on 16 vCPUs (AMD EPYC)."]}}